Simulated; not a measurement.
{"formula": "Cd2PtO4", "space_group": "Pbam", "property": "orbital make-up of the electronic states", "method": {"name": "r²SCAN, with Löwdin's projections of the states", "program": "our DFT code", "known_error": "In our tests on 61 crystals, our DFT code and VASP agreed within 0.05 eV on a centre and 1 point on a share nine times in ten, but another choice of orbitals often changes a share by 10 to 60% of itself, and typically moves a centre by 0.1 eV, or by 0.3 for an early metal's d and 0.7 for a metal's p."}, "notes": ["Our DFT code projects the states on free atoms' orbitals, made orthogonal by Löwdin's method, and our own script averages over energy, so counts and shares are approximate.", "A shell's centre is the mean energy of the middle 80% of its filled states, over all its element's atoms, and its marks are the means around their 10% and 90% points. Its count includes its share of the bonds, so a formally empty shell has one too.", "What a shell has below the lowest energy that is counted, as in the 2s bands of N, O and F, is left out, so its count can be short.", "In our tests against measurement (in arXiv:1505.05245 and arXiv:2007.11150), r²SCAN put the d states of Zn and Cd 1.6 to 3.2 eV too high.", "Energies are from the valence-band top, and states are counted down to −12 eV, or −17 for Cd 4d. A shell may have gaps between its marks, so its centre is a mean and needn't be a level. Weight in a distant band can pull a mark far out, and the centre too.", "The shares of the highest filled and the lowest empty state are means over any states that are degenerate with them. Those within 0.3 eV can differ, since a flatter band nearby can outweigh that state.", "These states are calculated without spin–orbit coupling, which would split Pt 5d.", "The remaining notes are on the crystal's structure and ground state.", "The gap of an oxide of Zn, Cd, In or tetravalent Sn in r²SCAN is often half the real one."], "caution": "Some of these results are doubtful; see the notes after them.", "structure": {"cell": {"a": 5.561, "b": 9.782, "c": 3.152}, "sites": [["Cd", "4g", 0.0583, 0.3216, 0], ["Pt", "2b", 0, 0, 0.5], ["O", "4g", 0.2233, 0.0374, 0], ["O", "4h", 0.1389, 0.8094, 0.5]], "relaxed_in": "r²SCAN", "starting_structure": "a calculated one from the Open Quantum Materials Database"}, "values": {"filled_shells": {"Cd 4d": {"electrons_per_atom": 9.9, "centre_eV": -7.44, "lower_mark_eV": -8.1, "upper_mark_eV": -5.6}, "Pt 5d": {"electrons_per_atom": 7.6, "centre_eV": -3.7, "lower_mark_eV": -7.0, "upper_mark_eV": -0.7}, "O 2p": {"electrons_per_atom": 5.1, "centre_eV": -3.61, "lower_mark_eV": -7.2, "upper_mark_eV": -1.1}}, "shares_within_0.3_eV_of_the_valence_band_top_percent": {"O 2p": 68, "Pt 5d": 24, "Cd 4d": 6, "the rest": 1}, "shares_within_0.3_eV_of_the_conduction_band_bottom_percent": {"O 2p": 10, "Pt 5d": 1, "the rest": 89}, "shares_of_the_highest_filled_state_percent": {"O 2p": 71, "Pt 5d": 21, "Cd 4d": 7, "the rest": 1}, "shares_of_the_lowest_empty_state_percent": {"O 2p": 5, "Pt 5d": 1, "the rest": 94}}, "ground_state": {"method": "r²SCAN", "program": "our DFT code", "energy_above_hull_meV_per_atom": 0, "magnetic_order": "none"}, "notes_on_the_results": {"notes": ["The rest of the states lies in shells that aren't named, such as most elements' outer s, or in no orbital, as between the atoms. At the conduction-band bottom it is so large that the named shells are a poor description. Most metals' empty p shells aren't projected on, so their neighbours' counts and shares take in part of that weight."]}, "run_times": {"this_property": ["Our DFT code, r²SCAN single point with density of states (14 atoms, 120 k-points, 1,080-point k-mesh for the density of states): 14 s on 16 vCPUs (AMD EPYC)."]}}